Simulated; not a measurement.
{"formula": "Mn3FeN", "space_group": "Pm-3m", "property": "altermagnetism and spin splitting", "method": {"name": "r²SCAN", "program": "dft", "known_error": "Its classing of a given order agreed with a second analysis for all 137 antiferromagnets in our tests, so it is as sure as the calculated order and structure."}, "notes": ["The remaining notes are on the crystal's structure and ground state.", "A non-collinear magnetic order, of which none was calculated, may be lower.", "r²SCAN can give a metal moments that are too large, or that the real one lacks, and can choose the wrong order.", "r²SCAN's large moments on Mn made several metals' volumes over 5% too large in our tests.", "r²SCAN puts the magnetic metals Cr, Fe and Co too low in energy beside many of their compounds, so this crystal's energy above the hull may be too high."], "caution": "The crystal's structure or ground state is in some doubt; see the notes after the results.", "structure": {"cell": {"a": 3.914}, "sites": [["Mn", "3c", 0, 0.5, 0.5], ["Fe", "1a", 0, 0, 0], ["N", "1b", 0.5, 0.5, 0.5]], "relaxed_in": "r²SCAN", "starting_structure": "a calculated one from the Alexandria database"}, "values": {"is_altermagnet": false, "largest_spin_moment_within_a_sphere_μB": 3.02}, "ground_state": {"method": "r²SCAN", "program": "dft", "energy_above_hull_meV_per_atom": 50, "magnetic_order": "antiferromagnetic"}, "notes_on_the_results": {"notes": ["In the calculated order, spins are opposed in 1/3 of the Fe–Mn pairs at 2.77 Å and in 1/3 of the Mn–Mn pairs at 2.77 Å. The real crystal's pattern can be another.", "It isn't an altermagnet, since a translation takes one spin's atoms to the other's, which makes the two spins' bands the same at every k-point. None of the orders that were searched is one.", "The remaining notes are on the crystal's structure and ground state.", "In its magnetic order, a distortion strains the crystal by up to 0.7% and shifts atoms by up to 0.03 Å, which is averaged out in the structure that is given."]}}